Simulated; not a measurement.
{"material": "amorphous Ge₁₄Te₃₆S₂₅Se₂₅", "nominal_atomic_percent": {"Ge": 14.0, "S": 25.0, "Se": 25.0, "Te": 36.0}, "how_its_cells_were_made": "A learned potential (a NEP) cooled 6 melts of about 100 atoms (starting temperature 1200 K) at 0.7 K/ps, under 0.3 GPa, and another, PET-MAD, annealed them. VASP, in r²SCAN+rVV10 without spin, then relaxed each glass's atoms and volume at 0 K. The melts were cooled under a load, which was chosen to bring six trial glasses near their measured densities. So fast a quench leaves more disorder than a real glass has, and the composition may really crystallise or unmix.", "cell": "Number 2 of 6. One cell's values scatter about the glass's.", "atoms_in_the_cell": {"Ge": 14, "S": 25, "Se": 25, "Te": 36}, "structure": {"method": "A learned potential's quench, last relaxed in r²SCAN+rVV10 by our DFT code.", "cubic_cell_side_angstrom": 14.559, "positions_angstrom": {"Ge": [[11.8, 7.36, 8.22], [5.47, 1.72, 10.63], [9.59, 7.19, 10.18], [5.16, 4.38, 8.38], [13.68, 3.75, 12.77], [14.08, 11.53, 12.84], [1.47, 5.97, 13.19], [4.29, 7.94, 13.44], [2.94, 11.05, 12.14], [9.72, 7.56, 0.51], [13.19, 4.86, 5.78], [11.33, 12.06, 13.56], [10.35, 5.04, 13.07], [4.51, 4.81, 11.88]], "S": [[3.29, 13.21, 12.18], [2.87, 4.18, 13.25], [11.0, 8.58, 2.04], [13.17, 13.25, 14.01], [6.06, 3.25, 12.12], [12.35, 10.13, 13.05], [9.75, 6.48, 8.04], [11.97, 9.27, 7.04], [14.53, 5.46, 11.63], [11.37, 6.89, 13.72], [3.25, 1.48, 10.74], [14.44, 12.52, 10.88], [13.59, 11.63, 2.57], [8.41, 9.11, 10.45], [1.34, 10.57, 13.68], [3.46, 4.76, 9.83], [0.03, 1.76, 12.19], [11.76, 7.72, 10.43], [5.33, 8.12, 4.24], [8.72, 11.25, 7.14], [2.52, 7.61, 12.14], [6.59, 6.0, 8.99], [11.63, 3.69, 11.85], [6.04, 2.34, 8.56], [5.78, 6.5, 12.57]], "Se": [[11.82, 12.96, 7.65], [0.61, 6.53, 0.65], [9.51, 3.91, 0.4], [4.13, 7.66, 1.18], [0.55, 9.0, 10.2], [13.76, 6.17, 7.7], [13.3, 2.54, 6.54], [5.01, 10.12, 12.87], [6.75, 14.41, 11.24], [7.72, 0.21, 5.36], [12.46, 1.94, 0.95], [8.31, 5.79, 1.32], [13.77, 4.12, 0.57], [11.01, 5.2, 4.85], [10.18, 12.76, 11.58], [2.54, 2.65, 4.24], [2.65, 10.15, 9.91], [4.13, 12.22, 1.12], [8.16, 9.04, 14.1], [8.66, 5.46, 11.48], [5.0, 4.36, 6.05], [8.98, 8.25, 5.29], [9.7, 12.02, 0.78], [5.27, 4.07, 1.75], [14.56, 5.47, 4.0]], "Te": [[13.81, 10.94, 9.16], [5.03, 10.0, 6.03], [4.95, 7.74, 9.5], [3.32, 7.92, 7.26], [10.08, 13.69, 4.66], [6.67, 8.71, 1.72], [8.64, 2.49, 6.4], [6.4, 12.16, 4.4], [1.01, 9.68, 5.36], [2.56, 1.03, 7.08], [1.06, 13.83, 1.89], [10.36, 14.22, 1.97], [12.78, 11.97, 4.88], [0.69, 2.75, 8.24], [0.24, 13.89, 5.77], [6.9, 6.61, 5.2], [4.14, 13.35, 3.42], [5.39, 11.67, 8.88], [9.33, 9.75, 3.31], [2.95, 0.97, 0.65], [6.63, 12.7, 0.52], [9.79, 1.53, 9.04], [10.68, 10.9, 8.47], [13.85, 1.16, 2.89], [2.32, 12.07, 6.17], [2.98, 13.87, 9.72], [6.79, 0.82, 0.24], [2.67, 3.49, 1.81], [10.63, 2.7, 4.47], [6.45, 2.11, 2.76], [13.24, 1.28, 10.26], [0.85, 9.92, 2.7], [10.82, 0.68, 11.8], [7.98, 13.95, 9.05], [7.11, 9.45, 8.3], [2.38, 5.08, 5.12]]}}, "density": {"method": "The volume that VASP's r²SCAN+rVV10 gave after the learned potential's quench.", "known_error": "It was about 4% under the measured density in 32 chalcogenide glasses and films.", "g_per_cm3": 4.51}, "thermal_conductivity": {"method": "Calculated by the harmonic theory of Allen and Feldman, in r²SCAN+rVV10 without spin, by our plane-wave PAW DFT code. That relaxed the cell's atoms again at its volume, to 0.003 eV/Å, and found its force constants by perturbation theory, at 300 eV and Γ. They were interpolated to 4×4×4 wavevectors. The long-ranged forces of the Born charges are left out in this cell, where the filled and empty levels at that k-point, which may be a defect's, lie within 0.5 eV, and the levels there are smeared by 0.05 eV. A mode's diffusivity sums its couplings to the others by the heat flux, and we gave that sum's delta function a Gaussian's standard deviation of 0.39 meV, which is four spacings of the lower half of the modes. The modes have Bose–Einstein statistics, and the structure is frozen at every temperature. Anharmonicity, the long free paths of sound waves, any electrons' heat and a film's interfaces are left out.", "known_error": "It usually reads low, and it failed its check on changes. For about 35 chalcogenide glasses and films at room temperature, it gave a median of about 0.75 of the measured value, and 0.6 to 1.15 for eight in ten. Most bulk selenides read about 0.7, as did Ge₂Sb₂Te₅, the best-measured film, while one laboratory's films and two Te-rich glasses mostly read high. It followed the changes among bulk Ge–Ga–Se glasses, but among like tellurides it did worse than assuming none. Other temperatures are unchecked, and many such glasses soften or crystallise below 600 K.", "at_300_k_w_per_m_k": 0.138, "along_x_y_and_z_at_300_k_w_per_m_k": [0.155, 0.136, 0.124], "by_temperature_w_per_m_k": {"100 K": 0.127, "150 K": 0.133, "200 K": 0.136, "250 K": 0.137, "300 K": 0.138, "400 K": 0.139, "500 K": 0.139, "600 K": 0.14}}, "run_times": ["r²SCAN+rVV10 relaxation, perturbation theory and Allen–Feldman sums in our DFT code (100 atoms): 877 s on 16 vCPUs (AMD EPYC)."]}